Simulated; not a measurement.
{"subject": "Segregation of Sn in place of Al to the Σ3 (111)[1-10] symmetric tilt boundary of NiAl (CsCl type)", "series": ["Guests in place of Al at the Σ3 (111)[1-10] symmetric tilt boundary of NiAl (CsCl type), in which the guest changes", "Sn in place of Al at the grain boundaries of NiAl (CsCl type), in which the boundary changes"], "method": "Plane-wave PAW r²SCAN, at a cutoff of 480 eV, with no spin–orbit coupling, zero-point energy or entropy. The periodic cell has 128 sites and one guest for every 0.57 nm² of the boundary, 8.1 Å from its images. Its size is fixed, and its second boundary, whose atoms are held, is 13.6 Å away. The learned potential PET-MAD proposed forms at the boundary from 30 starts. r²SCAN relaxed 3 of those forms, mostly the likeliest to be lowest. The perfect crystal, in a cell of 128 sites, was searched likewise. Throughout, the perfect crystal included, the guest replaces one Al atom. It may prefer another sort of site, which isn't compared here. A guest beside a vacancy wasn't tried, and a large one may lie lower there. Relaxations ran to 0.015 eV/Å, looser than the program's default, on 6 k-points with a Gaussian smearing of 0.25 eV. Each energy is a single point on 35 k-points, at a smearing of 0.15 eV, with a search for lower electronic states, extrapolated to no smearing. In those the program solves a few k-points and interpolates to the rest, which isn't its default, and the search's trials take a coarser mesh. The other cells' meshes are about as dense. The other methods are such single points on r²SCAN's lowest structures, scaled to their own volume of NiAl: PBEsol (360 eV, lengths × 0.9993) and RPBE (360 eV, lengths × 1.0186). Neighbours are an element's atoms up to 1.25 times as far as its nearest. A segregation energy is a form's energy less that of the guest's lowest form in the perfect crystal, so a negative one means that the boundary binds it. Whether the guest would dissolve or precipitate isn't tested.", "known_errors": "In our tests on 6 cases in conducting compounds, twice the area moved the lowest segregation energy by 0.03 eV on average (3% of the mean size, and at most 0.05 eV), and the change in the work of separation by 0.02 eV on average (2% of the mean size, and at most 0.03 eV). Harder searches on other potentials found a form over 0.05 eV lower, in the bulk or at the boundary, in 1 of 20 random cases, and on the faces in 1 of 20. The wider cells were of NiAl, RuAl and TiN, the searches were in those, ZrN and TaN, and neither had a silicide or an antisite.", "lab_check": "Too few measurements could be compared to pass or fail our segregation energies in conducting compounds. Against the only one, a loosely measured free energy in NiAl, r²SCAN bound the guest too strongly, by 438% of the measured size.", "clean_boundary": {"method": "r²SCAN", "crystal": "CsCl type", "sigma": 3, "disorientation_deg": 60.0, "energy_J_m2": 0.834, "excess_volume_A": 0.34, "work_of_separation_J_m2": 3.69, "roomiest_hole_radius_A": 1.94, "roomiest_hole_radius_in_the_bulk_A": 1.6, "repeat_in_coincidence_cells": 1, "found_by": "A search of 665 trials on interatomic potentials, ranked by the learned PET-MAD, varied the grains' slide, the boundary's number of atoms and its repeat, at the crystal's composition. r²SCAN relaxed the lowest candidates, and this is the lowest of those that ended soundly, or the simplest that ties with it."}, "in_the_perfect_crystal": [{"form": "in place of Al", "r²SCAN": {"site_without_the_guest": {"neighbours": "8 Ni at a mean 2.48 Å and 6 Al at a mean 2.86 Å", "Voronoi_volume_A3": 11.7}, "guest_to_neighbours_A": {"Ni": [2.56, 2.56, 2.56, 2.56, 2.56, 2.56, 2.56, 2.56], "Al": [2.91, 2.91, 2.91, 2.91, 2.91, 2.91]}, "guest_Voronoi_volume_A3": 12.8, "largest_move_of_the_host_A": 0.08, "guest_Bader_charge_e": 0.08}}], "at_the_boundary": [{"form": "in place of Al, on the plane (the roomiest site)", "such_places_per_nm2": 7.04, "r²SCAN": {"site_without_the_guest": {"neighbours": "8 Ni at a mean 2.61 Å and 6 Al at a mean 2.93 Å", "Voronoi_volume_A3": 14.0}, "guest_to_neighbours_A": {"Ni": [2.65, 2.65, 2.65, 2.65, 2.65, 2.65, 2.67, 2.67], "Al": [2.99, 2.99, 3.0, 3.0, 3.0, 3.0]}, "guest_Voronoi_volume_A3": 14.8, "largest_move_of_the_host_A": 0.09, "guest_Bader_charge_e": 0.23, "segregation_energy_eV": -0.9}}, {"form": "in place of Al, 1.8 Å from the plane", "such_places_per_nm2": 14.08, "r²SCAN": {"site_without_the_guest": {"neighbours": "7 Ni at a mean 2.46 Å and 7 Al at a mean 3.01 Å", "Voronoi_volume_A3": 12.8}, "guest_to_neighbours_A": {"Ni": [2.47, 2.47, 2.47, 2.57, 2.57, 2.57, 2.67], "Al": [2.96, 2.96, 2.96, 3.02, 3.02, 3.02, 3.46]}, "guest_Voronoi_volume_A3": 13.9, "largest_move_of_the_host_A": 0.1, "guest_Bader_charge_e": 0.2, "segregation_energy_eV": -0.35}}, {"form": "in place of Al, 3.5 Å from the plane (the tightest site)", "such_places_per_nm2": 14.08, "r²SCAN": {"site_without_the_guest": {"neighbours": "8 Ni at a mean 2.47 Å and 6 Al at a mean 2.88 Å", "Voronoi_volume_A3": 11.6}, "guest_to_neighbours_A": {"Ni": [2.43, 2.53, 2.53, 2.54, 2.54, 2.59, 2.6, 2.6], "Al": [2.86, 2.86, 2.87, 2.99, 2.99, 2.99]}, "guest_Voronoi_volume_A3": 12.6, "largest_move_of_the_host_A": 0.09, "guest_Bader_charge_e": 0.07, "segregation_energy_eV": -0.04}}], "lowest_form": {"segregation_energy_eV": {"r²SCAN": -0.9, "PBEsol": -0.82, "RPBE": -0.82}, "agreement": "The methods agree on the sign. In r²SCAN, PBEsol and RPBE the boundary binds the guest. They span 0.08 eV, or 9% of the largest."}, "cohesion": {"method": "The cell is parted at the weakest cut that was found for the clean boundary (others may be as weak) by 13 Å of vacuum, with a dipole correction, and relaxed. The change in the work of separation is the guest's energy on the faces less that in its lowest form at the boundary (Rice and Wang's measure), so a positive one strengthens it and a negative one embrittles it. This is ideal brittle parting, with no plasticity, and it matters only as far as the guest gathers there. r²SCAN relaxed 3 of the potential's forms on the faces.", "lab_check": "Too few measurements could be compared to pass or fail our changes to cohesion in conducting compounds. r²SCAN had the right sign for 0 of 2 guests that mechanical tests find to strengthen NiAl's boundaries, or for 2 of 2 with the guest left where the cut finds it. No other compound was checked.", "doubts": ["Some of these results are doubtful; see the notes after them."], "with_the_guest_in_its_lowest_form_on_or_just_under_either_face": {"form": "in place of Al, 0.4 Å beyond the outermost plane of a face that ends in Al", "r²SCAN": {"site_without_the_guest": {"neighbours": "4 Ni at a mean 2.48 Å and 3 Al at a mean 2.79 Å"}, "guest_off_that_site_A": 0.37, "guest_to_neighbours_A": {"Ni": [2.67, 2.67, 2.67, 2.76], "Al": [3.03, 3.03, 3.03]}, "largest_move_of_the_host_A": 0.05, "guest_Bader_charge_e": 0.24, "change_in_work_function_eV": 0.03, "segregation_energy_eV": -2.18}, "change_in_work_of_separation_eV_per_guest": {"r²SCAN": -1.28, "PBEsol": -1.2, "RPBE": -1.33}, "at_this_coverage": {"r²SCAN": {"J_m2": -0.36, "percent_of_the_clean_work": -9.8}}, "agreement": "The methods agree on the sign. In r²SCAN, PBEsol and RPBE it lowers the work of separation of the boundary. They span 0.13 eV, or 10% of the largest."}, "with_the_guest_left_where_that_cut_finds_it": "the same form", "notes_on_the_results": {"doubts": ["So its faces are metastable, and the value of a guest that disturbs them is unsure by up to about 0.7 eV."]}}, "structure": {"about": "The lowest form at the boundary, relaxed in r²SCAN, in Å, from the guest outwards. The boundary is normal to z.", "cell": [[8.1, 0.0, 0.0], [4.05, 7.015, 0.0], [0.0, 0.0, 27.127]], "atoms": "Sn 0.00 0.00 0.00; Ni -2.04 1.18 -1.21; Ni -2.04 1.18 1.21; Ni 0.00 -2.36 1.21; Ni 0.00 -2.36 -1.21; Ni 2.04 1.18 1.21; Ni 2.04 1.18 -1.21; Ni 0.00 0.00 2.67; Ni 0.00 0.00 -2.67; Al -2.05 -1.18 -1.84; Al -2.05 -1.18 1.84; Al 0.00 2.36 -1.84; Al 2.05 -1.18 1.84; Al 2.05 -1.18 -1.84; Al 0.00 2.36 1.84; Al -4.05 0.00 0.00; Al -2.03 -3.51 0.00; Al 2.03 1.17 3.55; Al 2.03 1.17 -3.55; Al -2.03 1.17 -3.55; Al -2.03 1.17 3.55; Al 0.00 -2.35 3.55; Al 0.00 -2.35 -3.55; Ni 2.03 3.50 2.59; Ni 2.03 3.50 -2.59; Ni 4.05 0.01 -2.59; Ni 4.05 0.01 2.59; Ni -4.05 -2.34 1.18; Ni -4.05 -2.34 -1.18; Ni 2.02 -1.17 4.33; Ni 0.00 2.33 -4.33; Ni 0.00 2.33 4.33; Ni 2.02 -1.17 -4.33; Ni -2.03 -1.17 -4.33; Ni -2.03 -1.17 4.33; Al 4.05 2.34 1.78; Al 4.05 2.34 -1.78; Al 0.00 0.00 5.15; Al 0.00 0.00 -5.15; Al -4.05 -2.34 3.54; Al -4.05 -2.34 -3.54; Ni 4.05 2.34 -4.32; Ni 4.05 2.34 4.32; Ni 2.02 1.17 -6.00; Ni 2.02 1.17 6.00; Ni -2.03 1.17 6.00; Ni -2.03 1.17 -6.00; Ni -0.01 -2.34 6.00; Ni 0.00 -2.34 -6.00; Al 2.02 3.50 -5.13; Al 4.05 0.00 5.13; Al 2.02 3.50 5.13; Al 4.05 0.00 -5.13; Al -6.07 -3.51 0.00; Al 0.00 2.34 6.81; Al 2.02 -1.17 6.81; Al 0.00 2.34 -6.81; Al 2.02 -1.17 -6.81; Al -2.03 -1.17 6.81; Al -2.03 -1.17 -6.81; Ni 6.07 3.50 -2.59; Ni 6.07 3.50 2.59; Ni -4.06 -2.34 5.99; Ni -4.06 -2.34 -5.99; Ni 0.00 0.00 -7.61; Ni 0.00 0.00 7.61; Al 4.04 2.34 6.80; Al 4.05 2.34 -6.80; Ni 4.05 0.00 7.60; Ni 2.02 3.50 -7.60; Ni 2.02 3.50 7.60; Ni 4.05 0.00 -7.60; Al 6.07 3.50 -5.13; Al 6.07 3.50 5.13; Al 2.02 1.17 -8.46; Al 2.02 1.17 8.47; Al -2.03 1.17 -8.47; Al -2.03 1.17 8.47; Al -0.01 -2.34 8.47; Al -0.01 -2.34 -8.47; Ni 2.02 -1.17 -9.29; Ni -0.01 2.33 -9.29; Ni -0.01 2.33 9.29; Ni 2.02 -1.17 9.29; Ni -2.03 -1.17 9.29; Ni -2.03 -1.17 -9.29; Al -4.06 -2.34 -8.46; Al -4.06 -2.34 8.46; Al -0.01 -0.01 -10.05; Al -0.01 -0.01 10.05; Ni 6.07 3.50 7.60; Ni 6.07 3.50 -7.60; Ni 4.04 2.33 9.29; Ni 4.04 2.33 -9.29; Al 2.02 3.50 -10.05; Al 4.04 -0.01 10.05; Al 4.04 -0.01 -10.05; Al 2.02 3.50 10.05; Ni 2.01 1.16 -10.99; Ni 2.01 1.16 10.99; Ni -2.04 1.16 -10.99; Ni -2.04 1.16 10.99; Ni -0.01 -2.35 10.99; Ni -0.01 -2.35 -10.99; Ni -4.06 -2.35 -10.99; Ni -4.06 -2.35 10.99; Al -0.01 2.33 -11.80; Al -0.01 2.33 11.80; Al 2.01 -1.18 -11.80; Al 2.01 -1.18 11.80; Al -2.04 -1.18 -11.80; Al -2.04 -1.18 11.80; Al 6.07 3.50 10.05; Al 6.07 3.50 -10.05; Ni -0.01 -0.01 -12.38; Ni -0.01 -0.01 12.38; Al 4.04 2.33 -11.80; Al 4.04 2.33 11.80; Ni 2.01 3.50 -12.38; Ni 2.01 3.50 12.38; Ni 4.04 -0.01 -12.38; Ni 4.04 -0.01 12.38; Al 2.01 1.16 -13.56; Al -2.04 1.16 -13.56; Al -0.01 -2.35 -13.56; Ni 6.06 3.50 -12.38; Ni 6.06 3.50 12.38; Al -4.06 -2.35 -13.56"}, "run_times": ["relaxations with the learned potential PET-MAD, which propose the guest's sites, 3 runs (128 atoms): 43 to 83 s each on 16 vCPUs (AMD EPYC, Intel Xeon).", "r²SCAN relaxation, 13 runs (128 atoms): 80 to 604 s each on 8 vCPUs (AMD EPYC, Intel Xeon, Intel Xeon 6975P-C, Intel Xeon Platinum 8259CL).", "r²SCAN single point, with a search for lower electronic states, in the DFT code, 2 runs (128 atoms): 30 to 35 s each on one H200.", "PBEsol stresses of the perfect crystal, for its lattice, in the DFT code (2 atoms): 5 s on 16 vCPUs (AMD EPYC).", "PBEsol single point, with a search for lower electronic states, in the DFT code (128 atoms): 25 s on one H200.", "PBEsol single point, with a search for lower electronic states, in the DFT code, 4 runs (128 atoms): 56 to 232 s each on 16 vCPUs (AMD EPYC, Intel Xeon 6975P-C).", "RPBE stresses of the perfect crystal, for its lattice, in the DFT code (2 atoms): 7 s on 16 vCPUs (AMD EPYC).", "RPBE single point, with a search for lower electronic states, in the DFT code (128 atoms): 23 s on one H200.", "RPBE single point, with a search for lower electronic states, in the DFT code, 4 runs (128 atoms): 88 to 310 s each on 16 vCPUs (AMD EPYC, AMD EPYC 9755).", "r²SCAN single point, with a search for lower electronic states, in the DFT code, 5 runs (128 atoms): 340 to 1,103 s each on 16 vCPUs (AMD EPYC, Intel Xeon).", "r²SCAN single point, with a search for lower electronic states, in the DFT code (128 atoms): 57 s on one H100.", "PBEsol single point, with a search for lower electronic states, in the DFT code (128 atoms): 28 s on one H100.", "RPBE single point, with a search for lower electronic states, in the DFT code (128 atoms): 29 s on one H100."]}